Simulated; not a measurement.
{"subject": "Segregation of Mg to the coincidence interface of Ru(0001) with bcc Ta(110)", "series": ["Guests at the coincidence interface of Ru(0001) with bcc Ta(110), in which the guest changes", "Mg at the interfaces of Ru (hcp), in which the other material or the faces that meet changes"], "method": "Plane-wave PAW r²SCAN, at a cutoff of 450 eV, with no spin–orbit coupling, zero-point energy or entropy. The periodic cell has 124 sites and one guest for every 0.76 nm² of the interface, 8.1 Å from its images. Its size is fixed, and its second interface, whose atoms are held, is 15.1 Å away across the Ru. The learned potential PET-MAD proposed forms at the interface from 27 starts. r²SCAN relaxed 7 of those forms, mostly the likeliest to be lowest. The perfect crystal, in a cell of 96 sites, was searched likewise. The starts had the guest both on sites and in holes, and an atom that it replaces goes to the perfect crystal. A guest beside a vacancy wasn't tried, and a large one may lie lower there. Nor was it tried on the sites of the Ta or inside that, where it may lie lower. Relaxations ran to 0.015 eV/Å, looser than the program's default, on 5 k-points with a Gaussian smearing of 0.25 eV. Each energy is a single point on 31 k-points, at a smearing of 0.15 eV, with a search for lower electronic states, extrapolated to no smearing. In those the program solves a few k-points and interpolates to the rest, which isn't its default, and the search's trials take a coarser mesh. The other cells' meshes are about as dense. The other methods are such single points on r²SCAN's lowest structures, scaled to their own volume of Ru: PBEsol (360 eV, lengths × 0.9954) and RPBE (360 eV, lengths × 1.0116). Neighbours are an element's atoms up to 1.25 times as far as its nearest. A segregation energy is a form's energy less that of the guest's lowest form in the perfect crystal, so a negative one means that the interface binds it. Whether the guest would dissolve or precipitate isn't tested.", "known_errors": "In our tests on 6 cases at interfaces, twice the area moved the lowest segregation energy by 0.04 eV on average (8% of the mean size, and at most 0.11 eV), and the change in the work of separation by 0.07 eV on average (8% of the mean size, and at most 0.18 eV). Harder searches on other potentials found a form over 0.05 eV lower, in the bulk or at the interface, in none of 20 random cases, and on the faces in 4 of 20. None of those tests had a compound wire or SiO2. ", "lab_check": "Too few measurements could be compared to pass or fail our segregation energies at interfaces. Against the only one, a loosely measured enthalpy at Al's interface with Al₂O₃, r²SCAN bound the guest too weakly, by 57% of the measured size.", "clean_interface": {"method": "r²SCAN", "surface_cells_of_wire_and_partner": [6, 5], "angle_between_their_shortest_lattice_vectors_deg": 19.5, "wire_strain_percent": 0, "partner_principal_strains_percent": [0.2, -1.8], "wire_thickness_A": 15.1, "partner_thickness_A": 9.4, "wire_atoms_in_a_full_layer": 12, "wire_atoms_added_at_the_interface": 0, "wires_outer_layers": [{"atoms": 12, "spacing_from_the_partners_first_layer_A": 2.3}], "pairs_across_the_interface": {"Ru-Ta": {"shortest_A": 2.49, "within_3.79_A": {"pairs_per_nm2": 57.9, "mean_A": 3.06}}}, "work_of_separation_J_m2": 5.22, "work_of_parting_one_layer_within_the_wire_J_m2": 4.83, "found_by": "learned potentials' searches over translations and the number of the wire's atoms, with the lowest forms relaxed in r²SCAN. The orientation and termination were chosen, and the interface was kept sharp."}, "in_the_perfect_crystal": [{"form": "in place of Ru", "r²SCAN": {"site_without_the_guest": {"neighbours": "12 Ru at a mean 2.67 Å", "Voronoi_volume_A3": 13.5}, "guest_to_neighbours_A": {"Ru": [2.69, 2.69, 2.69, 2.69, 2.69, 2.69, 2.74, 2.74, 2.74, 2.74, 2.74, 2.74]}, "guest_Voronoi_volume_A3": 14.1, "largest_move_of_the_host_A": 0.05, "guest_Bader_charge_e": 1.6}}], "at_the_interface": [{"form": "in place of Ru, 3.3 Å from the plane", "such_places_per_nm2": 2.63, "r²SCAN": {"site_without_the_guest": {"neighbours": "12 Ru at a mean 2.67 Å", "Voronoi_volume_A3": 13.5}, "guest_to_neighbours_A": {"Ru": [2.63, 2.64, 2.68, 2.68, 2.7, 2.71, 2.71, 2.72, 2.72, 2.77, 2.78, 2.86]}, "guest_Voronoi_volume_A3": 14.2, "guest_Bader_charge_e": 1.6}}, {"form": "in place of Ru, 3.3 Å from the plane", "such_places_per_nm2": 2.63, "r²SCAN": {"site_without_the_guest": {"neighbours": "12 Ru at a mean 2.67 Å", "Voronoi_volume_A3": 13.5}, "guest_to_neighbours_A": {"Ru": [2.61, 2.7, 2.7, 2.71, 2.71, 2.71, 2.73, 2.74, 2.74, 2.75, 2.77, 2.78]}, "guest_Voronoi_volume_A3": 14.2, "largest_move_of_the_host_A": 0.15, "guest_Bader_charge_e": 1.6}}, {"form": "in place of Ru, 1.1 Å from the plane (the roomiest site)", "such_places_per_nm2": 2.63, "r²SCAN": {"site_without_the_guest": {"neighbours": "1 Ta at a mean 2.49 Å and 9 Ru at a mean 2.70 Å", "Voronoi_volume_A3": 14.6}, "guest_to_neighbours_A": {"Ru": [2.6, 2.6, 2.66, 2.7, 2.74, 2.75, 2.77, 2.83, 2.87], "Ta": [2.66, 3.31]}, "guest_Voronoi_volume_A3": 15.3, "largest_move_of_the_host_A": 0.09, "guest_Bader_charge_e": 1.57}}, {"form": "in place of Ru, 3.3 Å from the plane", "such_places_per_nm2": 2.63, "r²SCAN": {"site_without_the_guest": {"neighbours": "12 Ru at a mean 2.67 Å", "Voronoi_volume_A3": 13.5}, "guest_to_neighbours_A": {"Ru": [2.66, 2.7, 2.7, 2.71, 2.72, 2.72, 2.73, 2.73, 2.73, 2.74, 2.75, 2.76]}, "guest_Voronoi_volume_A3": 14.2, "largest_move_of_the_host_A": 0.11, "guest_Bader_charge_e": 1.6}}, {"form": "in place of Ru, 3.3 Å from the plane", "such_places_per_nm2": 2.63, "r²SCAN": {"site_without_the_guest": {"neighbours": "12 Ru at a mean 2.67 Å", "Voronoi_volume_A3": 13.5}, "guest_to_neighbours_A": {"Ru": [2.63, 2.7, 2.71, 2.71, 2.71, 2.71, 2.71, 2.74, 2.74, 2.74, 2.77, 2.77]}, "guest_Voronoi_volume_A3": 14.2, "largest_move_of_the_host_A": 0.14, "guest_Bader_charge_e": 1.6}}, {"form": "in place of Ru, 1.1 Å from the plane", "such_places_per_nm2": 2.63, "r²SCAN": {"site_without_the_guest": {"neighbours": "9 Ru at a mean 2.69 Å and 3 Ta at a mean 2.88 Å", "Voronoi_volume_A3": 14.4}, "guest_to_neighbours_A": {"Ru": [2.64, 2.68, 2.68, 2.69, 2.73, 2.73, 2.75, 2.82, 2.85], "Ta": [2.81, 2.9, 3.09]}, "guest_Voronoi_volume_A3": 15.1, "largest_move_of_the_host_A": 0.12, "guest_Bader_charge_e": 1.57}}, {"form": "in place of Ru, 3.3 Å from the plane (the tightest site)", "such_places_per_nm2": 2.63, "r²SCAN": {"site_without_the_guest": {"neighbours": "12 Ru at a mean 2.67 Å", "Voronoi_volume_A3": 13.4}, "guest_to_neighbours_A": {"Ru": [2.66, 2.67, 2.68, 2.69, 2.71, 2.72, 2.72, 2.72, 2.73, 2.77, 2.77, 2.8]}, "guest_Voronoi_volume_A3": 14.2, "largest_move_of_the_host_A": 0.22, "guest_Bader_charge_e": 1.59}}], "cohesion": {"method": "The cell is parted between its two materials by 13 Å of vacuum, with a dipole correction, and relaxed. The change in the work of separation is the guest's energy on the faces less that in its lowest form at the interface (Rice and Wang's measure), so a positive one strengthens it and a negative one embrittles it. This is ideal brittle parting, with no plasticity, and it matters only as far as the guest gathers there. r²SCAN relaxed 5 of the potential's forms on the faces. The two materials stay joined at the cell's second interface.", "lab_check": "This sort missed its lab check, of the sign of a guest's effect on adhesion. With the guest in the lowest form that counted on either face, r²SCAN (in some cases r²SCAN+rVV10) had the right sign in 12 of 13 cases where it lowers a measured adhesion, and in 6 of 11 where it raises one (3 of 11 before we found values on oxides' faces unsound, and stopped counting them). With the guest kept on the wire's face those were 9 of 13 and 9 of 11. Most of the measurements are loose, and a bare face can be far more reactive than a real one.", "doubts": ["Some of these results are doubtful; see the notes after them."], "with_the_guest_on_the_face_of_the_wire": {"form": "in place of Ru, 0.5 Å beyond the outermost plane of the face of Ru", "r²SCAN": {"site_without_the_guest": {"neighbours": "9 Ru at a mean 2.66 Å"}, "guest_off_that_site_A": 0.52, "guest_to_neighbours_A": {"Ru": [2.81, 2.81, 2.82, 2.82, 2.83, 2.83, 3.0, 3.01, 3.01]}, "largest_move_of_the_host_A": 0.08, "guest_Bader_charge_e": 1.51, "change_in_work_function_eV": -0.18, "segregation_energy_eV": -1.71}, "change_in_work_of_separation_eV_per_guest": {"r²SCAN": -1.35, "PBEsol": -1.48, "RPBE": -1.22}}, "with_the_guest_on_the_face_of_the_other_material": {"form": "added, 2.3 Å beyond the outermost plane of the face of Ta", "r²SCAN": {"guest_to_neighbours_A": {"Ta": [2.88, 2.89, 3.23, 3.23]}, "largest_move_of_the_host_A": 0.06, "guest_Bader_charge_e": 1.0, "change_in_work_function_eV": -1.03}}, "notes_on_the_results": {"doubts": ["The clean Ru parts more easily within itself, so this isn't where the joint would break, and its own atoms may also gain by staying on the other face."]}}, "structure": {"about": "The lowest form at the interface, relaxed in r²SCAN, in Å, from the guest outwards. The interface is normal to z.", "cell": [[-4.056, 7.026, 0.0], [-6.76, -7.026, 0.0], [-0.544, -0.341, 24.447]], "atoms": "Mg 0.00 0.00 0.00; Ru -1.32 -0.70 2.17; Ru -0.08 1.49 2.18; Ru 1.31 -0.77 -2.20; Ru 2.68 0.03 -0.03; Ru 1.32 -2.36 0.00; Ru -0.07 1.59 -2.19; Ru 1.28 2.39 -0.04; Ru -1.42 -0.76 -2.19; Ru -1.42 -2.32 -0.02; Ru -2.77 0.03 -0.03; Ru -1.43 2.38 -0.03; Ru 1.53 -0.88 2.26; Ru 2.59 1.65 2.06; Ru -0.09 -3.06 2.12; Ru 2.63 1.58 -2.14; Ru -0.06 -3.08 -2.13; Ru -2.76 1.58 -2.14; Ru -2.83 1.66 2.09; Ru -0.06 0.02 -4.27; Ta 0.61 -0.28 4.45; Ru -3.96 -0.84 2.13; Ru -1.36 3.82 2.12; Ru 4.01 -0.75 -2.14; Ru 4.00 2.37 -0.04; Ru 4.09 -0.70 2.09; Ru -0.08 -4.65 -0.04; Ru 1.29 3.93 -2.14; Ru -2.76 -3.10 -2.14; Ru 1.26 3.97 2.13; Ru -1.41 3.92 -2.14; Ru -4.10 -0.77 -2.15; Ru -2.73 -3.19 2.13; Ru -0.07 4.72 -0.03; Ta -2.20 1.03 4.43; Ru 2.65 0.02 -4.30; Ta -1.77 -1.76 4.40; Ru 1.29 -2.33 -4.30; Ru 1.30 2.37 -4.30; Ru -1.42 -2.33 -4.30; Ta 0.21 2.53 4.41; Ru -1.42 2.37 -4.30; Ru -2.77 0.02 -4.30; Ru 2.65 4.68 -0.03; Ru 5.39 0.00 -0.05; Ta 3.21 1.03 4.41; Ta 1.26 -3.14 4.40; Ta 3.65 -1.75 4.40; Ru -1.41 -5.45 -2.15; Ru -1.44 -5.50 2.10; Ru 3.99 2.36 -4.29; Ru -0.06 -4.66 -4.28; Ru -0.06 4.71 -4.28; Ta -1.13 -4.51 4.41; Ta 2.61 3.89 4.39; Ta -4.78 -0.29 4.41; Ru 1.29 -0.76 -6.43; Ru -0.06 1.59 -6.43; Ru -1.41 -0.76 -6.43; Ta -0.78 0.39 6.78; Ru 5.35 0.02 -4.29; Ru 2.64 4.70 -4.28; Ru 2.65 1.58 -6.42; Ru -0.07 -3.10 -6.42; Ru -2.76 1.58 -6.42; Ta -0.21 -2.43 6.77; Ta 1.69 1.78 6.78; Ta 2.20 -1.02 6.80; Ta -3.22 -1.02 6.78; Ta -1.31 3.21 6.77; Ru 4.00 -0.77 -6.44; Ru 1.29 3.93 -6.44; Ru -2.78 -3.10 -6.43; Ru -1.42 3.93 -6.44; Ru -4.12 -0.76 -6.44; Ta -3.73 1.78 6.78; Ta 4.63 0.39 6.76; Ta -2.66 -3.81 6.77; Ta 1.14 4.59 6.76; Ru -0.07 0.04 -8.53; Ru -1.41 -5.44 -6.43; Ru 1.31 2.35 -8.52; Ru 1.26 -2.31 -8.54; Ru 2.65 0.00 -8.54; Ru -1.41 2.37 -8.54; Ru -2.76 0.00 -8.54; Ru -1.44 -2.33 -8.55; Ta 0.73 -0.33 9.11; Ta -1.72 -1.71 9.11; Ta 0.19 2.50 9.11; Ta -2.26 1.10 9.11; Ta 3.15 1.09 9.11; Ta 1.29 -3.13 9.10; Ru -0.04 -4.67 -8.51; Ru 4.00 2.37 -8.53; Ru -0.08 4.69 -8.55; Ru 5.34 0.04 -8.54; Ru 2.61 4.72 -8.54; Ta 2.64 3.89 9.09; Ta -1.16 -4.53 9.11; Ta -4.68 -0.33 9.11; Ta -0.36 5.31 9.11; Ru 1.25 -0.71 -10.68; Ru -0.03 1.67 -10.67; Ru -1.38 -0.82 -10.70; Ru -2.67 1.51 -10.65; Ru 2.73 1.51 -10.65; Ru -0.12 -3.15 -10.67; Ru 2.53 -3.05 -10.71; Ru 1.23 3.88 -10.67; Ru 4.03 -0.82 -10.70; Ru -4.16 -0.71 -10.68; Ta -0.79 0.33 11.47; Ru -2.88 -3.05 -10.71; Ta 1.60 1.84 11.47; Ta -0.16 -2.41 11.48; Ta 2.20 -1.00 11.49; Ta -1.21 3.16 11.44; Ta -3.21 -1.00 11.49; Ru -1.38 -5.36 -10.67; Ta -2.56 -3.87 11.44; Ta 4.62 0.33 11.47; Ta 1.19 4.61 11.48; Ta 0.25 -5.19 11.47"}, "run_times": ["relaxations with the learned potential PET-MAD, which propose the guest's sites, 3 runs (96 to 124 atoms): 123 to 206 s each on 16 vCPUs (AMD EPYC).", "r²SCAN relaxation, 13 runs (96 to 124 atoms): 79 to 1,453 s each on 8 vCPUs (AMD EPYC, AMD EPYC 9755, Intel Xeon).", "r²SCAN single point, with a search for lower electronic states, in the DFT code, 2 runs (96 atoms): 659 to 940 s each on 8 vCPUs (AMD EPYC).", "PBEsol stresses of the perfect crystal, for its lattice, in the DFT code (2 atoms): 13 s on 16 vCPUs (AMD EPYC).", "PBEsol single point, with a search for lower electronic states, in the DFT code, 2 runs (96 atoms): 295 to 524 s each on 8 vCPUs (AMD EPYC).", "RPBE stresses of the perfect crystal, for its lattice, in the DFT code (2 atoms): 13 s on 16 vCPUs (AMD EPYC).", "RPBE single point, with a search for lower electronic states, in the DFT code, 2 runs (96 atoms): 255 to 460 s each on 8 vCPUs (AMD EPYC).", "r²SCAN single point, with a search for lower electronic states, in the DFT code, 8 runs (124 atoms): 953 to 3,105 s each on 16 vCPUs (AMD EPYC, AMD EPYC 9755, Intel Xeon).", "PBEsol single point, with a search for lower electronic states, in the DFT code, 3 runs (124 atoms): 380 to 1,475 s each on 16 vCPUs (AMD EPYC, Intel Xeon).", "RPBE single point, with a search for lower electronic states, in the DFT code, 3 runs (124 atoms): 409 to 787 s each on 16 vCPUs (AMD EPYC, Intel Xeon).", "r²SCAN relaxation, in which at least one calculation stopped for want of memory, 7 runs: 737 to 2,567 s each on 8 vCPUs (AMD EPYC, Intel Xeon).", "r²SCAN relaxation (124 atoms): 16 s on one H200.", "r²SCAN relaxation, 4 runs (124 to 125 atoms): 354 to 574 s each on 16 vCPUs (AMD EPYC, Intel Xeon).", "r²SCAN relaxation, 2 runs (124 atoms): 22 to 27 s each on one H100.", "r²SCAN single point, with a search for lower electronic states, in the DFT code (124 atoms): 65 s on one H200.", "r²SCAN single point, with a search for lower electronic states, in the DFT code, 3 runs (124 to 125 atoms): 73 to 81 s each on one H100.", "PBEsol single point, with a search for lower electronic states, in the DFT code, 3 runs (124 to 125 atoms): 32 to 35 s each on one H100.", "RPBE single point, with a search for lower electronic states, in the DFT code, 3 runs (124 to 125 atoms): 35 to 41 s each on one H100."]}